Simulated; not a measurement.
{"formula": "Ag2Zn6Ga3", "space_group": "P-1", "property": "Bader charges", "method": {"name": "r²SCAN, with Bader's analysis of the density", "program": "our DFT code", "known_error": "In our tests on over 100 crystals, our DFT code's and VASP's mean charges of an element differed by 0.01 e in the median, and by about 0.3 e at most, in perchlorates, where our DFT code's match a calculation with all the electrons."}, "notes": ["Sites are numbered by element in the order of the structure's list, and are given only where an element's atoms differ by 0.05 e or more.", "A Bader charge is not an oxidation state: in a salt it's usually smaller, and in an alloy it also counts how the atoms share the space.", "Our own script averages the atoms' charges, and gives any maximum of the density on a bond between two like atoms of a non-metal or metalloid to those atoms.", "Electrons between the atoms, as in an electride, count as an atom's unless the density has a maximum there."], "values": {"mean_charges_e": {"Ag": -0.3, "Zn": 0.11, "Ga": -0.01}, "charges_of_unlike_sites_e": {"Ga1": 0.03, "Ga2": -0.04}, "mean_basin_volumes_Å3": {"Ag": 18.1, "Zn": 14.6, "Ga": 16.7}}, "structure": {"cell": {"a": 5.354, "b": 6.053, "c": 6.148, "alpha": 106.66, "beta": 105.95, "gamma": 102.46}, "sites": [["Ag", "2i", 0.276, 0.4548, 0.0912], ["Zn", "2i", 0.1838, 0.6369, 0.7268], ["Zn", "2i", 0.3459, 0.2766, 0.4623], ["Zn", "2i", 0.4464, 0.0884, 0.8269], ["Ga", "1a", 0, 0, 0], ["Ga", "2i", 0.1239, 0.8136, 0.3726]], "relaxed_in": "r²SCAN", "starting_structure": "a calculated one from the Alexandria database"}, "ground_state": {"method": "r²SCAN", "program": "our DFT code", "energy_above_hull_meV_per_atom": 73, "magnetic_order": "none"}, "run_times": {"this_property": ["Our DFT code, r²SCAN single point with Bader charges (11 atoms, 504 k-points): 34 s on 16 vCPUs (AMD EPYC)."]}}